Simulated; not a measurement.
{"formula": "Ba(PF6)2", "space_group": "P-4m2", "property": "Pockels effect", "method": {"name": "r²SCAN perturbation theory for χ⁽²⁾, the Raman tensors and the Born charges, and r²SCAN+rVV10 finite displacements for the vibrations at Γ, in a clamped cell at 0 K and at low optical frequency", "program": "The DFT code, with our own scripts for combining those by Veithen, Gonze and Ghosez's formula", "known_error": "In our tests on ten bulk crystals with gaps over 1.5 eV in r²SCAN, a main entry was typically 16% from the measured one and 0.6 to 1.3 times it, but three or four times off against films of AlN and GaN, and other entries were rougher."}, "notes": ["r is in Voigt's notation, with x, y and z along a, b and c. Symmetry gives the entries that aren't listed, and all change sign in the inverted crystal.", "Each largest value is over all polarisations of the light and directions of the field. The field's sense, which isn't given, is the one that makes r positive, and its parts' signs follow that.", "A field E changes the refractive index n by −n³rE/2.", "The remaining notes are on the crystal's structure and ground state.", "The gap of a halide in r²SCAN+rVV10 is typically 25 to 35% too narrow, by our tests."], "caution": "The crystal's structure or ground state is in some doubt; see the notes after the results.", "structure": {"cell": {"a": 5.858, "c": 6.434}, "sites": [["Ba", "1a", 0, 0, 0], ["P", "2g", 0, 0.5, 0.2886], ["F", "2g", 0, 0.5, 0.0287], ["F", "2g", 0, 0.5, 0.5317], ["F", "8l", 0.1943, 0.3035, 0.278]], "relaxed_in": "r²SCAN+rVV10", "starting_structure": "a calculated one, made by putting other elements into a structure from the Materials Project or the Crystallography Open Database and relaxing it with the learned potential PET-OMat"}, "values": {"largest_r_pm_per_V": 2.47, "largest_n3r_pm_per_V": 6.13, "largest_n3r_over_the_permittivity_along_the_field_pm_per_V": 1.5, "of_the_largest_r": {"light_polarised": "at θ = 47° from z and φ = 0° from x", "field": "at θ = 73° from z and φ = 0° from x", "electrons_part_pm_per_V": 0.51, "ions_part_pm_per_V": 1.97, "clamped_permittivity_along_the_field": 4.16, "vibrations_that_give_most": [{"frequency_cm-1": 129, "part_pm_per_V": 0.77, "kinetic_energy": "55% on F and 37% on Ba"}, {"frequency_cm-1": 56, "part_pm_per_V": 0.7, "kinetic_energy": "73% on F and 19% on Ba"}]}, "of_the_largest_n3r_over_the_permittivity": {"light_polarised": "at θ = 50° from z and φ = 0° from x", "field": "at θ = 58° from z and φ = 0° from x", "refractive_index": 1.354, "r_pm_per_V": 2.4, "electrons_part_pm_per_V": 0.52, "ions_part_pm_per_V": 1.88, "clamped_permittivity_along_the_field": 3.96, "vibrations_that_give_most": [{"frequency_cm-1": 129, "part_pm_per_V": 0.68, "kinetic_energy": "55% on F and 37% on Ba"}, {"frequency_cm-1": 56, "part_pm_per_V": 0.62, "kinetic_energy": "73% on F and 19% on Ba"}]}, "r_pm_per_V": {"r51": 2.37, "r13": 1.33}, "electrons_parts_pm_per_V": {"r51": 0.46, "r13": 0.45}, "ions_parts_pm_per_V": {"r51": 1.92, "r13": 0.87}, "refractive_indices_for_light_polarised": {"across c": 1.356, "along c": 1.351}}, "ground_state": {"method": "r²SCAN+rVV10", "program": "dft", "energy_above_hull_meV_per_atom": 17, "magnetic_order": "none"}, "notes_on_the_results": {"notes": ["The electrons' response keeps r²SCAN's own gap, which is about 8.7 eV on its k-mesh, though a mesh can miss the band edges. The cell is clamped, as above its acoustic resonances, so the part that a piezoelectric strain adds is left out.", "The product n³r is largest for about the same light and field as r.", "The remaining notes are on the crystal's structure and ground state.", "The crystal's relaxation moved far from the starting structure.", "The crystal lies 17 meV per atom above another structure of this formula, one built by analogy with a form of BaSb₂F₁₂, in space group P1."]}, "run_times": {"this_property": ["r²SCAN DFPT Raman tensors and χ⁽²⁾ with their ground state (15 atoms, 3×3×3 k-mesh, further k-points of its own for the field's response): 16 s on 16 vCPUs (AMD EPYC).", "r²SCAN+rVV10 finite-difference Γ-point phonons with their ground state (15 atoms, 48 k-points): 36 s on 16 vCPUs (AMD EPYC).", "r²SCAN DFPT permittivity and Born charges with their ground state (15 atoms, 48 k-points, further k-points of its own for the field's response): 11 s on 16 vCPUs (AMD EPYC).", "Together these used 17 vCPU-minutes."]}}